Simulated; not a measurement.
{"formula": "Ca2GeSi", "space_group": "P2_1/m", "property": "relaxed structure and formation energy", "method": {"name": "r²SCAN", "program": "dft", "known_error": "On alloys and other crystals with few anions or none in our tests, it missed measured formation enthalpies by 0.05 eV per atom and volumes by 1.5% on average. Its competing phases and elements may have used any of our builds. Put on one zero, their energies agreed within 0.13 meV per atom in nine of ten, but about one magnetic run in fifty ended in another state."}, "notes": ["A learned potential took the relaxation's first steps, and DFT finished it. No distortion of lower symmetry was looked for, except any that an order of spins or orbitals brings, so the crystal may be unstable against one.", "The hull is built from a list of measured and predicted phases of these elements, in the same method. Most of those were relaxed by a learned potential and then loosely by DFT, which in a few left the potential's cell as it was.", "The states at the Fermi level are averaged over about 0.1 eV.", "A label such as Ca1 counts that element's sites, in the structure's order.", "The formation energy is relative to fcc Ca, diamond Ge and diamond Si."], "values": {"formation_energy_eV_per_atom": -0.677, "energy_above_hull_meV_per_atom": 6, "cohesive_energy_eV_per_atom": 3.86, "band_gap_eV": 0.0, "states_at_fermi_level_per_eV_per_atom": 0.36, "unenhanced_sommerfeld_coefficient_mJ_per_K2_per_mol_of_atoms": 0.85, "density_g_per_cm3": 3.11, "volume_Å3_per_atom": 24.15, "magnetic_order": "none", "dimensions_of_bonding": 3, "is_polar": false, "nearest_neighbours_Å": {"Ge–Si": 2.51, "Ca–Si": 3.09}, "neighbours": {"Ca1": "3 Si (2 at 3.09 and 1 at 3.20 Å), 4 Ge (2 at 3.10, 1 at 3.11 and 1 at 3.20 Å) and 8 Ca at 3.54 to 3.95 Å", "Ca2": "4 Si (2 at 3.09, 1 at 3.12 and 1 at 3.21 Å), 3 Ge (2 at 3.10 and 1 at 3.20 Å) and 8 Ca at 3.56 to 3.95 Å", "Ge": "2 Si at 2.51 Å (104° apart) and 7 Ca (4 at 3.10, 1 at 3.11 and 2 at 3.20 Å)", "Si": "2 Ge at 2.51 Å (104° apart) and 7 Ca at 3.09 to 3.21 Å"}, "shortest_distances_of_other_pairs_Å": {"Ge–Ge": 3.95, "Si–Si": 3.95}, "lowest_mixture_of_other_formulas": [{"formula": "CaGe", "space_group": "Cmcm", "share_of_atoms": 0.5, "formation_energy_eV_per_atom": -0.757, "structure_is_from": "the Materials Project"}, {"formula": "CaSi", "space_group": "Cmcm", "share_of_atoms": 0.5, "formation_energy_eV_per_atom": -0.609, "structure_is_from": "the Materials Project"}], "energy_above_that_mixture_meV_per_atom": 6}, "structure": {"cell": {"a": 5.83, "b": 3.951, "c": 8.688, "beta": 105.19}, "sites": [["Ca", "2e", 0.2041, 0.25, 0.4304], ["Ca", "2e", 0.7082, 0.25, 0.9324], ["Ge", "2e", 0.6399, 0.25, 0.2864], ["Si", "2e", 0.143, 0.25, 0.7853]], "relaxed_in": "r²SCAN", "before_relaxation": {"source": "a calculated one from the Alexandria database", "space_group": "P2_1/m", "cell": {"a": 5.851, "b": 3.97, "c": 8.706, "beta": 105.3}, "sites": [["Ca", "2e", 0.2038, 0.25, 0.4296], ["Ca", "2e", 0.7101, 0.25, 0.9327], ["Ge", "2e", 0.6389, 0.25, 0.2865], ["Si", "2e", 0.1426, 0.25, 0.7856]]}}, "notes_on_the_results": {"notes": ["Another structure of this formula, one from OQMD in space group Amm2, is level with the crystal, and has nearly the same volume.", "No moments survive from a start with parallel spins."]}, "run_times": {"relaxation_and_ground_state": ["The learned potential PET-MAD, first guess at the structure, which DFT may not use (8 atoms): 13 s on 4 vCPUs (AMD EPYC).", "r²SCAN single point, 3 runs (8 atoms): from 10 s (168 k-points, light settings) to 16 s (168 k-points, spin-polarised, light settings) on 4 vCPUs (AMD EPYC), summing to 40 s.", "r²SCAN single point (8 atoms, 486 k-points): 9 s on 16 vCPUs (AMD EPYC).", "r²SCAN relaxation, 2 runs (8 atoms): 12 s (210 k-points, 5 steps) and 17 s (486 k-points, 4 steps) on 16 vCPUs (AMD EPYC).", "r²SCAN single point with band energies (8 atoms, 240 k-points, bands at 317 k-points): 12 s on 16 vCPUs (AMD EPYC).", "Together these used 17 vCPU-minutes."]}}